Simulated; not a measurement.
{"formula": "InAlP2", "space_group": "I-42d", "property": "relaxed structure and ground state", "method": {"name": "r²SCAN+D3", "program": "dft", "in_general": "The crystal is relaxed with density functional theory in a plane-wave PAW code, using r²SCAN+D3, with spin. That is r²SCAN, a meta-GGA functional, with the D3(BJ) correction for dispersion forces. DFT starts from a learned potential's guess (PET-MAD or PET-OMat) where that lies near the starting structure, and from the starting structure too where the guess goes far. A few collinear magnetic orders are tried wherever a moment survives, and the relaxation keeps the starting symmetry unless such an order lowers it. All this is at 0 K, for perfectly ordered crystals, without zero-point energy, spin–orbit coupling or a Hubbard U. D3 adds an attraction between pairs of atoms, whose strength goes by their elements and their numbers of neighbours. It is used with Becke–Johnson damping and without its three-body term. D4 has one, but its pair terms differ too, since they depend on charges and have other fitted numbers. In the binding between layers, chains or molecules, that difference outweighed the triples in about half of 38 crystals that we compared. For some elements the pairs' strength can change abruptly with the number of neighbours, which put steps of up to 75 meV per atom in the energies of their measured crystals as we scaled the cells. Such steps turned up with Cr, Mn, Fe, Co, Ni, Ge, Mo, Tc, Ru, Pd, In, Sn, W, Re, Tl and Pb, though seldom with some of them.", "caveats": ["The real crystal is zinc blende with In and Al at random. This is an ordered model of it, of the chalcopyrite type."]}, "notes": ["The dispersion term of r²SCAN+D3 can change abruptly with an atom's number of neighbours. As we scaled measured crystals' cells, this put steps of up to 5 meV per atom in the energies of some with In. We didn't check this crystal or its elements' references for such a step. One could make its cell and energy wrong."], "structure": {"cell": {"a": 5.667, "c": 11.277}, "sites": [["In", "4a", 0, 0, 0], ["Al", "4b", 0, 0, 0.5], ["P", "8d", 0.2773, 0.25, 0.125]], "relaxed_in": "r²SCAN+D3", "starting_structure": "a calculated one from the Alexandria database", "before_relaxation": {"space_group": "I-42d", "cell": {"a": 5.725, "c": 11.394}, "sites": [["In", "4a", 0, 0, 0], ["Al", "4b", 0, 0, 0.5], ["P", "8d", 0.2781, 0.25, 0.125]]}}, "values": {"volume_Å3_per_atom": 22.63, "density_g_per_cm3": 3.74, "formation_energy_eV_per_atom": -0.545, "band_gap_eV": 1.97, "least_direct_gap_eV": 1.97, "magnetic_order": "none"}, "notes_on_the_results": {"notes": ["Relaxed InAlP₂: space group I-42d, 8 atoms in the primitive cell, 22.63 Å³ per atom, 3.74 g/cm³", "Neighbours: In has 4 P at 2.54 Å [InP₄ tetrahedron]. Al has 4 P at 2.36 Å [AlP₄ tetrahedron]. P has 2 Al at 2.36 Å and 2 In at 2.54 Å. The shortest In–In distance is 4.00 Å, In–Al 4.00 Å and Al–Al 4.00 Å.", "Formation energy: −0.545 eV per atom, from fcc In (space group Fm-3m, not its usual form), fcc Al (space group Fm-3m) and black P (space group Cmce; measured enthalpies usually start from red P or else from white P, which lies higher).", "Magnetism: no moments survive from a start with parallel spins.", "Band gap (r²SCAN+D3): 1.97 eV, direct, at Γ."]}, "run_times": {"this_calculation": ["The learned potential PET-MAD, first guess at the structure, which DFT may not use (8 atoms): 18 s on 4 vCPUs (Intel Xeon).", "r²SCAN+D3 single point, 2 runs (8 atoms): 5 s (75 k-points, spin-polarised) and 7 s (200 k-points) on 4 vCPUs (AMD EPYC).", "r²SCAN+D3 relaxation (8 atoms, 75 k-points, 5 steps): 6 s on 4 vCPUs (AMD EPYC).", "r²SCAN+D3 single point with band energies, 2 runs (8 atoms, 75 k-points): 5 s (bands at 11 k-points) and 7 s (bands at 38 k-points) on 4 vCPUs (AMD EPYC).", "s-dftd3, D3 dispersion energies at several volumes (8 atoms): 1 s on 4 vCPUs (Intel Xeon).", "Together these used 3.3 vCPU-minutes."]}}